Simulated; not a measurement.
{"fragment": "H", "formula": "H", "covered_by": "Si*, 16 in the cell, or 13.7 a nm²", "face": "CoSi(100)", "about": "Part of a network of reactions for the thermal atomic layer deposition of CoSi on itself. The slab was cut from the crystal at rev-vdW-DF2's lattice (a = 4.419 Å), and is 7.5 Å thick, with its lowest 50% of atoms held and Co and Si outermost. In rev-vdW-DF2 it had the lowest surface energy, by only 1 to 3%, of 29 endings of 6 low-index faces that aren't polar, each in its smallest cell, at chemical potentials midway between those of the film's equilibria with its two neighbouring solids. In rev-vdW-DF2's tests of this slab with Cl, CO and an adatom, a finer k-mesh than the energies' moved an energy of adsorption by up to 0.008 eV (0.5%), a wider cell (where the site was the same) by 0.005 eV (0.3%), and more held layers by 0.01 eV (0.7%), where the percentages are of those energies' mean size. The clean slab has no moment in rev-vdW-DF2, but r²SCAN+rVV10 has a magnetic state that is 20 meV an atom lower, which isn't used.", "method": "Plane-wave PAW DFT in our DFT code. rev-vdW-DF2 made the structures and vibrations, from starts that learned potentials proposed, and r²SCAN+rVV10, optB88-vdW and RPBE are single points on those structures. optB88-vdW is close kin to rev-vdW-DF2, so their agreement shows little. RPBE has no dispersion, so it binds large fragments too weakly, to the slab and to each other. A star marks what is adsorbed. Energies are electronic, with no zero-point energy unless they say so. PET-MAD ran with D3 dispersion. The slab is Co48Si48, with its lowest 48 atoms held, in a cell of 1.17 nm² by 25 Å, with a dipole correction. Its k-mesh is 2×2 shifted for structures and 3×3 for energies, which are extrapolated from a Gaussian smearing of 0.2 eV. Each energy had a search for lower electronic states. rev-vdW-DF2's also tested for a magnet, and the other methods have spin only where it found one. In a bond or a structure the slab's atoms are marked (s) and the layer's (l), and z is from the slab's highest atom under the layer alone. Atoms count as bonded within 1.22 times the sum of their covalent radii plus 0.1 Å, and hollows of different stacking aren't told apart. Wavenumbers are with the slab held still, so by the reduced mass the stretch of a bond to one of its atoms is too low, by up to about half where that atom is much the lighter. The layer is held still too, so the stretch of a heavy atom's bond to one of its light atoms can be several times too low. The layer serves as the surface. Its atoms stay near their places in the lowest arrangement found in which all touch the slab, and none of the slab's moves by over about 1.8 Å. Each energy is taken against that layer alone. Whatever the equation names is added to the whole layer. Whether such a layer would form, or last at a process's temperature, isn't tested here.", "the_layer_alone_in_rev-vdW-DF2": {"copies_by_their_bonds": {"Si to 1 Co and 1 Si": 6, "Si to 2 Co and 1 Si": 3, "Si to 1 Co": 2, "Si to 2 Co and 2 Si": 2, "Si to 1 Si": 2, "Si to 2 Co and 3 Si": 1}, "contacts_of_bonding_length_between_copies": {"Si–Si": 22}}, "known_errors": ["Against 9 binding energies of H, O and small molecules on Ru, Rh and Ir, derived from measurements, the mean absolute error was 0.33 eV (29% of the mean size) in rev-vdW-DF2, 0.49 (43%) in r²SCAN+rVV10, 0.33 (29%) in optB88-vdW and 0.29 (25%) in RPBE. In rev-vdW-DF2, all of them were too strong. RPBE's error is mostly that of NH₃ and two alkanes, which it binds too weakly or not at all. In rev-vdW-DF2, 7 differences between them of over 0.2 eV (0.61 on average) were 25% off, and 100% had the right sign. So rev-vdW-DF2 missed our pass mark (0.2 eV and 25%, with differences under 50% off and 85% right in sign). Trends between faces are barely tested. No measured case had a halogen, a precursor or a large ligand, or was on Mo or a compound.", "That check is of clean faces. Among spectators only two values were checked, water's binding among O on Ru and CO's barrier to burning among O on Rh (with 0.44 of a layer, against the measured 0.5), and the mean absolute error was 0.18 eV (20% of the mean size) in rev-vdW-DF2, 0.33 (37%) in r²SCAN+rVV10, 0.18 (21%) in optB88-vdW and 0.27 (30%) in RPBE. These are too few for a pass.", "A lower arrangement may exist. A fragment that is no step's reactant has seldom had such a start.", "Of 161 random states and tops on covered faces, a search twice as long from another seed found one lower by over 0.1 eV for 29 (18%), by 1.12 eV at most, and only a higher one for 25. It found one for 1 of the 2 that had none.", "In 14 random cases with no spin in the narrower cells, VASP's r²SCAN+rVV10 gave the saddles' heights over their two ends within 0.008 eV of this program's on average (1.0% of their mean size), and 0.04 eV at worst."], "search": "The learned potential PET-MAD relaxed 32 starts. Another learned potential relaxed the lowest again, with more starts. DFT relaxed 2 of the proposed structures.", "reaction": "0.5 H2(g) → H*", "its_energy_eV": {"covered": {"rev-vdW-DF2": -0.49, "r²SCAN+rVV10": -0.54, "optB88-vdW": -0.52, "RPBE": -0.48, "range": "0.06 eV, 12% of their mean size (0.05 eV without RPBE)", "signs": "agree"}, "clean": {"rev-vdW-DF2": -0.22, "r²SCAN+rVV10": -0.29, "optB88-vdW": -0.19, "RPBE": -0.12}}, "rise_from_the_clean_face_eV": {"rev-vdW-DF2": -0.27, "r²SCAN+rVV10": -0.26, "optB88-vdW": -0.33, "RPBE": -0.36, "range": "0.10 eV, 33% of their mean size (0.07 eV without RPBE)", "signs": "agree"}, "in_rev-vdW-DF2": {"bonded": "H to 1 Si", "bonded_on_the_clean_face": "H to 1 Co and 1 Si", "bonds_to_the_slab_Å": {"H1–Si(l)": [1.5]}, "bader_charge_e": -0.62, "work_function_eV": {"the_layer_alone": 4.54, "with_it": 4.56}, "wavenumbers_cm-1": "520 596 2039", "structure_Å": "H1 0.00 0.00 4.18; Si(l) 0.02 0.13 2.69"}, "run_times": ["a search for a fragment's layers with the learned potential PET-MAD (120 atoms): 4,148 s on 16 vCPUs (AMD EPYC).", "anneals by molecular dynamics, and relaxations with a learned potential, and not DFT (112 atoms): 157 s on one shared H100.", "relaxations with a learned potential, and not DFT, 2 runs (112 to 113 atoms): 2 s each on one shared H100.", "rev-vdW-DF2 relaxation of a slab in our DFT code, 7 runs (112 to 113 atoms): 84 to 114 s each on 16 vCPUs (AMD EPYC).", "rev-vdW-DF2 single point on a slab in our DFT code, with a search for lower electronic states, 4 runs (112 to 113 atoms): 29 to 812 s each on 16 vCPUs (AMD EPYC, Intel Xeon).", "a search for a fragment's poses with the learned potential PET-MAD (113 atoms): 75 s on 16 vCPUs (AMD EPYC).", "r²SCAN+rVV10 single point on a slab in our DFT code, with a search for lower electronic states, 2 runs (112 to 113 atoms): 365 to 573 s each on 16 vCPUs (AMD EPYC, Intel Xeon).", "optB88-vdW single point on a slab in our DFT code, with a search for lower electronic states, 2 runs (112 to 113 atoms): 70 to 139 s each on 16 vCPUs (Intel Xeon).", "RPBE single point on a slab in our DFT code, with a search for lower electronic states, 2 runs (112 to 113 atoms): 55 to 61 s each on 16 vCPUs (Intel Xeon).", "rev-vdW-DF2 force constants of an adsorbate by finite differences in our DFT code (113 atoms): 81 s on 16 vCPUs (Intel Xeon)."]}